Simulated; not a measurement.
{"formula": "CsSbH2Br8", "space_group": "P-1", "property": "Bader charges", "method": {"name": "r²SCAN+rVV10, with Bader's analysis of the density", "program": "our DFT code", "known_error": "In our tests on over 100 crystals, our DFT code's and VASP's mean charges of an element differed by 0.01 e in the median, and by about 0.3 e at most, in perchlorates, where our DFT code's match a calculation with all the electrons."}, "notes": ["Sites are numbered by element in the order of the structure's list, and are given only where an element's atoms differ by 0.05 e or more.", "A Bader charge is not an oxidation state: in a salt it's usually smaller, and in an alloy it also counts how the atoms share the space.", "Our own script averages the atoms' charges, and gives any maximum of the density on a bond between two like atoms of a non-metal or metalloid to those atoms.", "The values leave out spin–orbit coupling.", "The remaining notes are on the crystal's structure and ground state.", "The gap of a halide in r²SCAN+rVV10 is typically 25 to 35% too narrow, by our tests."], "values": {"mean_charges_e": {"Cs": 0.88, "Sb": 1.84, "H": 0.22, "Br": -0.39}, "charges_of_unlike_sites_e": {"Br1": -0.39, "Br2": -0.46, "Br3": -0.45, "Br4": -0.27}, "mean_basin_volumes_Å3": {"Cs": 40.0, "Sb": 15.0, "H": 4.8, "Br": 38.0}}, "structure": {"cell": {"a": 6.689, "b": 6.887, "c": 9.798, "alpha": 72.55, "beta": 79, "gamma": 64.55}, "sites": [["Cs", "1a", 0, 0, 0], ["Sb", "1b", 0, 0, 0.5], ["H", "2i", 0.297, 0.2673, 0.2163], ["Br", "2i", 0.2232, 0.2392, 0.458], ["Br", "2i", 0.2289, 0.7267, 0.7144], ["Br", "2i", 0.2892, 0.765, 0.3345], ["Br", "2i", 0.3285, 0.3157, 0.06]], "relaxed_in": "r²SCAN+rVV10", "starting_structure": "a calculated one from the Alexandria database"}, "ground_state": {"method": "r²SCAN+rVV10", "program": "our DFT code", "energy_above_hull_meV_per_atom": 36, "magnetic_order": "none"}, "notes_on_the_results": {"notes": ["The basins leave out 5% of the cell, where the density is under 0.001 electrons per bohr³."]}, "run_times": {"this_property": ["Our DFT code, r²SCAN+rVV10 single point with Bader charges (12 atoms, 120 k-points): 16 s on 16 vCPUs (Intel Xeon)."]}}